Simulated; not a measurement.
{"formula": "Mo4Rh3Pt2", "space_group": "C2/m", "property": "orbital make-up of the electronic states", "method": {"name": "r²SCAN, with Löwdin's projections of the states", "program": "our DFT code", "known_error": "In our tests on 61 crystals, our DFT code and VASP agreed within 0.05 eV on a centre and 1 point on a share nine times in ten, but another choice of orbitals often changes a share by 10 to 60% of itself, and typically moves a centre by 0.1 eV, or by 0.3 for an early metal's d and 0.7 for a metal's p."}, "notes": ["Our DFT code projects the states on free atoms' orbitals, made orthogonal by Löwdin's method, and our own script averages over energy, so counts and shares are approximate.", "A shell's centre is the mean energy of the middle 80% of its filled states, over all its element's atoms, and its marks are the means around their 10% and 90% points. Its count includes its share of the bonds, so a formally empty shell has one too.", "Energies are from the Fermi level, and states are counted down to −12 eV, or −17 for Mo 4d. A shell may have gaps between its marks, so its centre is a mean and needn't be a level. Weight in a distant band can pull a mark far out, and the centre too.", "Densities of states are of both spins, and are converged to about 5%, except beside narrow peaks and in dips. Those at the Fermi level are averaged over about 0.1 eV, so beside a steep edge they take in its tail.", "The rest of the states lies in shells that aren't named, such as most elements' outer s, or in no orbital, as between the atoms. Most metals' empty p shells aren't projected on, so their neighbours' counts and shares take in part of that weight.", "These states are calculated without spin–orbit coupling, which would split Pt 5d."], "values": {"filled_shells": {"Mo 4d": {"electrons_per_atom": 5.1, "centre_eV": -2.84, "lower_mark_eV": -5.7, "upper_mark_eV": -0.5}, "Rh 4d": {"electrons_per_atom": 8.2, "centre_eV": -3.12, "lower_mark_eV": -5.5, "upper_mark_eV": -1.0}, "Pt 5d": {"electrons_per_atom": 8.8, "centre_eV": -4.28, "lower_mark_eV": -5.9, "upper_mark_eV": -1.6}}, "states_at_the_fermi_level_per_eV_per_atom": 0.7, "mean_states_per_eV_per_atom_in_ranges_from_the_fermi_level": {"−1.5 to 0 eV": 0.92, "−0.3 to 0 eV": 0.81, "0 to 0.3 eV": 0.72, "0 to 1.5 eV": 0.84}, "shares_at_the_fermi_level_percent": {"Mo 4d": 54, "Rh 4d": 26, "Pt 5d": 11, "the rest": 9}, "states_at_the_fermi_level_per_eV_per_atom_of_its_element": {"Mo 4d": 0.85, "Rh 4d": 0.56, "Pt 5d": 0.35}}, "structure": {"cell": {"a": 8.829, "b": 3.89, "c": 8.238, "beta": 110.41}, "sites": [["Mo", "4i", 0.0085, 0, 0.3391], ["Mo", "4i", 0.3335, 0, 0.1132], ["Rh", "2a", 0, 0, 0], ["Rh", "4i", 0.3346, 0, 0.4409], ["Pt", "4i", 0.3328, 0, 0.7837]], "relaxed_in": "r²SCAN", "starting_structure": "a calculated one from the Alexandria database"}, "ground_state": {"method": "r²SCAN", "program": "our DFT code", "energy_above_hull_meV_per_atom": 61, "magnetic_order": "none"}, "notes_on_the_results": {"notes": ["Within 1.5 eV of the Fermi level the density of states, per eV and atom and averaged over about 0.1 eV, is highest (1.28) at the lower end of that range. Within 1.5 eV of the Fermi level it is lowest (0.70) at the Fermi level."]}, "run_times": {"this_property": ["Our DFT code, r²SCAN single point with density of states (9 atoms, 11×11×11 k-mesh, 19×19×19 k-mesh for the density of states): 1.8 min on 16 vCPUs (AMD EPYC)."]}}